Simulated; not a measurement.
{"formula": "CuInHfSe3", "space_group": "Cmcm", "property": "band gap under pressure", "method": {"name": "r²SCAN, from cells of slightly less and more volume with the shape and atoms relaxed, at 0 K", "program": "dft", "known_error": "In our tests of r²SCAN on nine mostly stiff crystals without moments, the gap's dE/d ln V was on average 1.0 eV from the measured one and its dE/dP 7 meV per GPa, though a soft crystal's error per GPa can be many times that."}, "notes": ["The slopes leave out spin–orbit coupling, which can change them.", "The remaining notes are on the crystal's structure and ground state.", "r²SCAN puts Cu's and Ag's filled d levels too high, so such a compound's gap is typically 0.6 to 1.1 eV too narrow, and can close."], "caution": "Some of these results are doubtful; see the notes after them.", "values": {"gap_slope_with_pressure_meV_per_GPa": null, "gap_slope_with_log_volume_eV": null, "least_direct_gap_slope_with_log_volume_eV": null, "hydrostatic_bulk_modulus_GPa": 37.0}, "structure": {"cell": {"a": 3.826, "b": 14.474, "c": 10.104}, "sites": [["Cu", "4c", 0, 0.4624, 0.25], ["In", "4c", 0, 0.747, 0.25], ["Hf", "4a", 0, 0, 0], ["Se", "4c", 0, 0.0669, 0.25], ["Se", "8f", 0, 0.3731, 0.0497]], "relaxed_in": "r²SCAN", "starting_structure": "a calculated one from the Open Quantum Materials Database"}, "ground_state": {"method": "r²SCAN", "program": "dft", "energy_above_hull_meV_per_atom": 74, "band_gap_eV": 0.74, "band_gap_with_spin_orbit_eV": 0.69, "magnetic_order": "none"}, "notes_on_the_results": {"notes": ["With 2% less and more volume (steps of 0.02 in ln V), and the shape and atoms relaxed, the pressure changes by +0.78 and −0.70 GPa, which is a bulk modulus of 37.0 GPa. Each 1% of volume changes a by 0.21%, b by 0.59% and c by 0.19%.", "The r²SCAN gap changes by −112 meV when squeezed and by +2 meV when stretched. Those make no single slope. The squeezed side alone gives a dE/d ln V of 5.60 eV and the stretched side 0.12, and neither counts as a result.", "The least direct gap changes by −112 meV when squeezed and by +32 meV when stretched. Those make no single slope. The squeezed side alone gives a dE/d ln V of 5.60 eV and the stretched side 1.61, and neither counts as a result."]}, "run_times": {"this_property": ["r²SCAN relaxation in a fixed cell, 6 runs (12 atoms, 144 k-points): from 5 s (1 step) to 23 s (4 steps) on 16 vCPUs, summing to 76 s.", "r²SCAN single point with band energies, 3 runs (12 atoms, 96 k-points, bands at 26 k-points): 28 to 29 s each on 4 vCPUs (AMD EPYC), summing to 86 s.", "Together these used 26 vCPU-minutes."]}}